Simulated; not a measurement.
{"formula": "Sr2Cu(HSeO3)2(SeO3)2", "space_group": "P-1", "property": "refractive index and optical absorption", "method": {"name": "r²SCAN by independent particles, moved to HSE06's gap, without excitons, local fields, phonons or spin–orbit coupling", "program": "dft", "known_error": "We have no test on magnets, and in our tests on 54 other crystals with direct gaps over 1.2 eV, it missed the refractive index measured below the gap by 3% on average."}, "notes": ["The onsets share the error of HSE06's gap. In our tests on nine magnetic oxides of copper, HSE06's gap was always wider than the measured one, by 1.4 eV on average.", "The remaining notes are on the crystal's structure and ground state.", "r²SCAN can choose the wrong magnetic order, or give one to a crystal that really has none."], "caution": "Some of these results are doubtful; see the notes after them.", "values": {"refractive_index_at_long_wavelengths": 1.75, "electronic_permittivity": 3.07, "refractive_index_at_589_nm": 1.78, "refractive_index_at_589_nm_by_polarisation": {"at 47° from b": 1.69, "at 33° from c": 1.8, "at 10° from a": 1.84}, "birefringence_at_long_wavelengths": 0.138, "birefringence_at_589_nm": 0.154, "abbe_number": 42, "onset_of_direct_absorption_at_1_per_μm_eV": 4.17, "onset_above_band_gap_eV": 0.06, "onset_of_direct_absorption_at_10_per_μm_eV": 4.17, "direct_absorption_at_589_nm_per_μm": 0, "efficiency_of_an_ideal_solar_cell_0.5_μm_thick_by_direct_absorption_percent": 0.0}, "structure": {"cell": {"a": 5.269, "b": 6.997, "c": 9.157, "alpha": 66.76, "beta": 75.6, "gamma": 80.44}, "sites": [["Sr", "2i", 0.1692, 0.1913, 0.5586], ["Cu", "1a", 0, 0, 0], ["H", "2i", 0.3691, 0.5966, 0.2423], ["Se", "2i", 0.1959, 0.5458, 0.778], ["Se", "2i", 0.3997, 0.0352, 0.185], ["O", "2i", 0.1277, 0.5301, 0.6147], ["O", "2i", 0.1323, 0.7952, 0.7549], ["O", "2i", 0.2034, 0.8689, 0.1708], ["O", "2i", 0.3058, 0.1117, 0.8374], ["O", "2i", 0.3361, 0.9625, 0.3877], ["O", "2i", 0.4459, 0.4514, 0.2787]], "relaxed_in": "r²SCAN", "starting_structure": "a calculated one from the Materials Project"}, "ground_state": {"method": "r²SCAN", "program": "dft", "energy_above_hull_meV_per_atom": 0, "magnetic_order": "antiferromagnetic"}, "notes_on_the_results": {"notes": ["Every transition is moved up by 2.24 eV, which makes the least direct gap 4.17 eV, as in HSE06. The band gap in HSE06 is 4.11 eV, and without phonons nothing is absorbed between the two.", "The transition across r²SCAN's least direct gap is weak: its Kane energy 2|p|²/m is 0.17 eV, as a mean over polarisations. No transition at that point up to 3.0 eV higher has a mean Kane energy of 1 eV. But absorption is strong just above that gap, so the transition across the least direct gap doesn't describe the edge.", "Some polarisation reaches 1 per μm at 4.17 eV, but from 4.29 to 4.76 eV none does, and only at 5.36 eV do they all. The first polarisation lies along a and the last at 6° from b, 85° apart. In between, the strongest absorption falls back to 0.00 per μm, at 4.40 eV.", "Up to 11 eV, the mean ε₂, smoothed, has peaks of 0.78 at 5.8 eV, 0.53 at 6.7 eV, 3.4 at 8.3 eV and 3.2 at 9.6 eV.", "The shift exceeds the gap that it corrects, so the strength of the absorption near the edge is uncertain. Where that absorption is strong, the index is uncertain too, even at long wavelengths. In a magnet one shift for all transitions is crude, and those within an ion's own shell, which colour many such crystals, are missing. Local fields, which are strong in a molecule or a molecular ion, would lower the index most along its bonds, and can halve the birefringence.", "A weaker band lies below the main absorption, and the onset at 1 per μm may be either's.", "The remaining notes are on the crystal's structure and ground state.", "Learned potentials relaxed some other structures of this formula and put them higher, and DFT didn't calculate them, so one may still be lower.", "Without a U, the gap in r²SCAN of a compound with moments on an open d shell can be several times too narrow."]}, "run_times": {"this_property": ["HSE06 single point with band energies (42 atoms, 18 k-points, bands at 8 k-points, spin-polarised): 2.1 min on 32 vCPUs (AMD EPYC).", "r²SCAN single point with independent-particle optics, 2 runs (42 atoms, 72 k-points, spin-polarised): 97 s (1 k-point for the optics, 80 empty bands) and 51 min (147 empty bands) on 16 vCPUs (AMD EPYC).", "Together these used 15 vCPU-hours."]}}